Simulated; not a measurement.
{"formula": "Ba6PN2F3", "space_group": "C2/m", "property": "electric field gradients and quadrupole couplings", "method": {"name": "r²SCAN+rVV10", "program": "dft", "known_error": "In our tests on 74 crystals, 83 quadrupole couplings of various elements lay typically 10% from the measured ones, and within 25% four times in five, though small ones can be far off."}, "notes": ["The gradients are for atoms at rest. Vzz is the tensor's principal value of largest size. A coupling is the size of eQVzz/h, for the isotope's tabulated quadrupole moment Q (Stone, IAEA, INDC(NDS)-0833, 2021). A site's number counts its element's sites in the structure's order.", "The remaining notes are on the crystal's structure and ground state.", "The gap in r²SCAN+rVV10 is typically 20 to 30% too narrow, by our tests."], "caution": "Some of these results are doubtful; see the notes after them.", "values": {"sites": {"Ba1": {"Vzz_1e21_V_per_m2": -4.72, "asymmetry": 0.93, "isotope": "137Ba", "quadrupole_coupling_size_MHz": 26.9, "highest_NQR_line_MHz": 15.3}, "Ba2": {"Vzz_1e21_V_per_m2": 8.73, "asymmetry": 0.72, "isotope": "137Ba", "quadrupole_coupling_size_MHz": 49.8, "highest_NQR_line_MHz": 27.0}, "P": {"Vzz_1e21_V_per_m2": 1.83, "asymmetry": 0.02}, "N": {"Vzz_1e21_V_per_m2": -0.37, "asymmetry": 0.44, "Vzz_axis": "towards a neighbouring Ba", "isotope": "14N", "quadrupole_coupling_size_MHz": 0.182, "highest_NQR_line_MHz": 0.157}, "F1": {"Vzz_1e21_V_per_m2": 1.36, "asymmetry": 0.18}, "F2": {"Vzz_1e21_V_per_m2": 0.96, "asymmetry": 0.85}}}, "structure": {"cell": {"a": 7.175, "b": 12.469, "c": 7.025, "beta": 110.8}, "sites": [["Ba", "4i", 0.281, 0, 0.7531], ["Ba", "8j", 0.2325, 0.3162, 0.7658], ["P", "2a", 0, 0, 0], ["N", "4g", 0, 0.3313, 0], ["F", "2d", 0, 0.5, 0.5], ["F", "4h", 0, 0.1622, 0.5]], "relaxed_in": "r²SCAN+rVV10", "starting_structure": "a calculated one from the Alexandria database"}, "ground_state": {"method": "r²SCAN+rVV10", "program": "dft", "energy_above_hull_meV_per_atom": 61, "magnetic_order": "none"}, "notes_on_the_results": {"notes": ["By Löwdin's projections, N's p orbital along the axis of Vzz holds 1.39 electrons, and the two across it 1.38 each on average. These counts move charge from anions to cations, so they compare only between sites with like neighbours, and to about 0.03 electron. In our tests an imbalance of under 0.2 electron followed the gradient poorly.", "Where the asymmetry is near 1, Vzz's sign and axis say little."]}, "run_times": {"this_property": ["r²SCAN+rVV10 single point with electric field gradients (12 atoms, 135 k-points): 10 s on 16 vCPUs (AMD EPYC).", "r²SCAN+rVV10 single point (12 atoms, 135 k-points): 14 s on 16 vCPUs (AMD EPYC).", "Together these used 6.4 vCPU-minutes."]}}